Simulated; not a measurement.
{"formula": "Sr2Pd3Zn6", "space_group": "P-62m", "property": "relaxed structure and formation energy", "method": {"name": "r²SCAN", "program": "dft", "known_error": "On alloys and other crystals with few anions or none in our tests, it missed measured formation enthalpies by 0.05 eV per atom and volumes by 1.5% on average. Its competing phases and elements may have used any of our builds. Put on one zero, their energies agreed within 0.13 meV per atom in nine of ten, but about one magnetic run in fifty ended in another state."}, "notes": ["A learned potential took the relaxation's first steps, and DFT finished it. No distortion of lower symmetry was looked for, except any that an order of spins or orbitals brings, so the crystal may be unstable against one.", "The hull is built from a list of measured and predicted phases of these elements, in the same method. Most of those were relaxed by a learned potential and then loosely by DFT, which in a few left the potential's cell as it was.", "In our tests the cohesive energies of 22 transition metals missed by 0.4 eV per atom on average, and a compound carries its elements' errors in proportion.", "The states at the Fermi level are averaged over about 0.1 eV.", "A label such as Zn1 counts that element's sites, in the structure's order.", "The formation energy is relative to fcc Sr (ferromagnetic in r²SCAN, unlike the real metal; the moments lower that metal by about 8 meV per Sr atom), fcc Pd (ferromagnetic in r²SCAN, unlike the real metal; the moments lower that metal by about 10 meV per Pd atom) and hcp Zn.", "Our list of phases has no other structure of this formula, so none was compared."], "values": {"formation_energy_eV_per_atom": -0.428, "energy_above_hull_meV_per_atom": 79, "cohesive_energy_eV_per_atom": 2.67, "band_gap_eV": 0.0, "states_at_fermi_level_per_eV_per_atom": 0.39, "unenhanced_sommerfeld_coefficient_mJ_per_K2_per_mol_of_atoms": 0.91, "density_g_per_cm3": 6.83, "volume_Å3_per_atom": 19.6, "magnetic_order": "none", "dimensions_of_bonding": 3, "is_polar": false, "nearest_neighbours_Å": {"Zn–Zn": 2.54, "Pd–Zn": 2.55, "Sr–Pd": 3.19}, "neighbours": {"Sr": "6 Pd at 3.19 Å and 9 Zn (3 at 3.28 and 6 at 3.50 Å)", "Pd": "5 Zn (2 at 2.55, 2 at 2.64 and 1 at 2.65 Å) and 4 Sr at 3.19 Å", "Zn1": "6 Zn (2 at 2.54 and 4 at 2.82 Å), 2 Pd at 2.55 Å and 2 Sr at 3.28 Å", "Zn2": "3 Pd (2 at 2.64 and 1 at 2.65 Å), 4 Zn at 2.82 Å and 4 Sr at 3.50 Å"}, "lowest_mixture_of_other_formulas": [{"formula": "SrPd2Zn3", "space_group": "P6/mmm", "share_of_atoms": 0.727, "formation_energy_eV_per_atom": -0.561, "structure_is_by_analogy": true}, {"formula": "SrZn5", "space_group": "Pnma", "share_of_atoms": 0.182, "formation_energy_eV_per_atom": -0.26, "structure_is_from": "the Materials Project"}, {"formula": "SrPdZn", "space_group": "P6_3/mmc", "share_of_atoms": 0.091, "formation_energy_eV_per_atom": -0.573, "structure_is_from": "Alexandria"}], "energy_above_that_mixture_meV_per_atom": 79}, "structure": {"cell": {"a": 7.742, "c": 4.153}, "sites": [["Sr", "2c", "1/3", "2/3", 0], ["Pd", "3g", 0.3793, 0, 0.5], ["Zn", "3f", 0.1892, 0, 0], ["Zn", "3g", 0.7212, 0, 0.5]], "relaxed_in": "r²SCAN", "before_relaxation": {"source": "a calculated one from the Alexandria database", "space_group": "P-62m", "cell": {"a": 7.796, "c": 4.24}, "sites": [["Sr", "2c", "1/3", "2/3", 0], ["Pd", "3g", 0.3811, 0, 0.5], ["Zn", "3f", 0.1912, 0, 0], ["Zn", "3g", 0.7234, 0, 0.5]]}}, "notes_on_the_results": {"notes": ["No lower state came from starting with parallel spins."]}, "run_times": {"relaxation_and_ground_state": ["The learned potential PET-MAD, first guess at the structure, which DFT may not use (11 atoms): 21 s on 4 vCPUs (AMD EPYC).", "r²SCAN single point, 5 runs (11 atoms): from 20 s (225 k-points, light settings) to 52 s (588 k-points) on 4 vCPUs (Intel Xeon), summing to 2.9 min.", "r²SCAN relaxation, 2 runs (11 atoms): 8 s (225 k-points, 5 steps) and 24 s (588 k-points, 4 steps) on 16 vCPUs.", "r²SCAN single point with band energies (11 atoms, 250 k-points, bands at 120 k-points): 29 s on 16 vCPUs (Intel Xeon).", "Together these used 29 vCPU-minutes."]}}